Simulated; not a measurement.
{"formula": "Sc3InGa2", "space_group": "P4/mmm", "property": "magnetic moments under pressure", "method": {"name": "r²SCAN, from cells of slightly less and more volume with the shape and atoms relaxed, at 0 K", "program": "dft", "known_error": "In our tests of r²SCAN on three strongly magnetic metals, the net moment's fall with pressure was within 12% of the measured one in two of them, but three times too small in YFe₂, and in 29 crystals whose d ln m/d ln V was 1 or more, another meta-GGA found no magnetic order in half, and typically differed by a factor of two in the rest."}, "caution": "The crystal's structure or ground state is in some doubt; see the notes after the results.", "structure": {"cell": {"a": 3.112, "c": 12.273}, "sites": [["Sc", "1a", 0, 0, 0], ["Sc", "2g", 0, 0, 0.3149], ["In", "1d", 0.5, 0.5, 0.5], ["Ga", "2h", 0.5, 0.5, 0.1592]], "relaxed_in": "r²SCAN", "starting_structure": "a calculated one from the Alexandria database"}, "values": {"log_moment_slope_with_log_volume": 0.65, "hydrostatic_bulk_modulus_GPa": 78.5}, "ground_state": {"method": "r²SCAN", "program": "dft", "energy_above_hull_meV_per_atom": 35, "magnetic_order": "antiferromagnetic", "kind_of_order_is_decided_in_this_method": false}, "notes_on_the_results": {"notes": ["With 2% less and more volume (steps of 0.02 in ln V), and the shape and atoms relaxed, in the same magnetic order, the pressure changes by +1.63 and −1.51 GPa, which is a bulk modulus of 78.5 GPa. Each 1% of volume changes a by 0.37% and c by 0.26%.", "The integral of the spin density's size, which is 0.21 μB per atom, changes by −1.22% when squeezed and by +1.39% when stretched, so d ln m/d ln V is 0.65.", "The remaining notes are on the crystal's structure and ground state.", "The magnetic order is undecided, since the lowest states are too close to rank with confidence. DFT often gives a metal weak moments that the real one lacks, so this one's may not be real."]}, "run_times": {"this_property": ["r²SCAN relaxation in a fixed cell, 7 runs (12 atoms, 484 k-points, spin-polarised): from 14 s (1 step) to 43 s (3 steps) on 16 vCPUs (Intel Xeon), summing to 3.2 min."]}}